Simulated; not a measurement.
{"material": "Cu(001) on HfO₂(101) (tetragonal zirconia structure)", "family": "metal films on oxides and halides", "design": {"metal": "Cu(001)", "substrate": "t-HfO2(101)"}, "interface": "Cu(001) on HfO₂(101) (tetragonal zirconia structure)", "metal_structure": "fcc", "model": "A clean film on a clean face, at 0 K. It is strained to a common cell with at least six of its atoms to a layer, and never to a smaller one or a multiple of that, even where the two lattices match, so it usually meets the face at many different sites. The work of adhesion is the work to part them, or twice the metal's surface energy if that is less. The contact angle follows from it by the Young–Dupré equation.", "method": "r²SCAN+rVV10 with PAW at 450 eV, in the DFT code. The learned potential PET-MAD searched for the face's reconstruction and the film's placing, and DFT relaxed the lowest that it found, with the ceramic's lower half held and the film's outer layers rigid. There is no dipole correction. Each material's crystal and surface energy, and an insulator's band edges, were calculated once beforehand, and aren't among this design's timed runs.", "check_against_measurements": {"summary": "The work of adhesion was compared with published wetting, mostly read at second hand (Harding 1970, Ogino 1973, Li 1992, Gladkikh 2015, and others). Nearly all is of liquid drops, whose works were divided by 0.78, the median ratio of the liquids' measured tensions to the calculated surface energies. On 46 pairs, changes were 0.73 J/m² off, against 0.84 for predicting none, but changes of substrate alone were no better than predicting none, and Fe, Co and Ni on silica came out about 1 J/m² too low. So the least change is supported only for a change of metal. A single contact angle, fitted to all pairs, does better, at 0.60. Pairs that reacted in the laboratory were left out, though some are allowed here, such as Ti on MgO. The angle was not scored, and the height and the barrier are unchecked. Three pairs that were found later, on Y₂O₃ and BaTiO₃, were missed by 0.4 to 0.6 J/m², and leave those figures nearly as they are. Only 16 of the listed crystals were compared, so the rest are unchecked, as are films of Sb, Bi and compounds.", "properties": {"work of adhesion": {"bar": "missed, with an error in a change of 0.73 J/m² where at most 0.45 was allowed, and 73% of signs right where 80% were needed", "least_change_taken_as_resolved": "0.8 J/m²"}}, "failed": {"a work of adhesion's change between two substrates": "an error in a change of 0.68 J/m², against a bar of 0.45 and 0.60 for predicting no change"}}, "known_limit": "The work to part is the strained film's, while the metal's surface energy is the unstrained one. The contact angle, the cap on the work of adhesion and any interface energy therefore mix the two, and may be biased where the strain changes the film's area by over 5%, as it does in this cell. The size of that bias wasn't calculated.", "work_of_adhesion_J_per_m2": 1.08, "work_to_part_J_per_m2": 1.08, "work_to_part_before_sides_relax_J_per_m2": 1.35, "work_to_part_by_PET_MAD_J_per_m2": 0.78, "given_back_as_sides_relax_J_per_m2": {"film": 0.06, "ceramic": 0.2}, "contact_angle_degrees": 118, "metal_surface_energy_J_per_m2": 2.02, "ceramic_surface_energy_mean_of_both_faces_J_per_m2": 1.57, "first_layer_above_highest_ceramic_atom_angstrom": 1.71, "first_layer_to_nearest_ceramic_atom": {"Cu–O": {"least_angstrom": 1.99, "mean_angstrom": 2.37, "film_atoms": 10, "film_atoms_near_the_least": 6, "near_means_within_angstrom": 0.35}, "Cu–Hf": {"least_angstrom": 2.8, "mean_angstrom": 3.05, "film_atoms": 10, "film_atoms_near_the_least": 9, "near_means_within_angstrom": 0.35}}, "in_the_top_angstrom_of_a_cell_of_the_bare_face": "2 O and 2 Hf", "area_angstrom2": 67.3, "film_principal_strains": [0.0476, 0.0132], "angle_as_laid_between_film_shortest_in_plane_bond_and_face_shortest_repeat_degrees": 14.1, "k_mesh": [4, 3, 1], "electron_barrier_with_HSE06_edges_eV": 2.19, "ceramic_HSE06_gap_on_its_mesh_eV": 6.36, "barrier_range_over_the_middle_atoms_eV": 0.57, "barrier_definition": "The bulk's HSE06 conduction edge, lined up on the electrostatic potential at the slab's middle atoms, less the slab's r²SCAN+rVV10 Fermi level. The range is the span of those atoms' line-ups. That span is between single sites of a thin, relaxed slab, and isn't the mean's error. In 173 test designs the innermost atoms alone moved the mean by at most about 0.25 eV.", "bulk_HSE06_and_r2SCAN_edges_seconds_on_16_CPUs": 11, "structure_relaxed_by_PET_MAD": {"cell_angstrom": [[-6.285, 3.569, 0.0], [-6.285, -7.137, 0.0], [0.0, 0.0, 25.807]], "elements": ["O", "O", "O", "O", "O", "O", "Hf", "Hf", "Hf", "Hf", "Hf", "Hf", "O", "O", "O", "O", "O", "O", "O", "O", "O", "O", "O", "O", "Hf", "Hf", "Hf", "Hf", "Hf", "Hf", "O", "O", "O", "O", "O", "O", "O", "O", "O", "O", "O", "O", "Hf", "Hf", "Hf", "Hf", "Hf", "Hf", "O", "O", "O", "O", "O", "O", "Cu", "Cu", "Cu", "Cu", "Cu", "Cu", "Cu", "Cu", "Cu", "Cu", "Cu", "Cu", "Cu", "Cu", "Cu", "Cu", "Cu", "Cu", "Cu", "Cu", "Cu", "Cu", "Cu", "Cu", "Cu", "Cu", "Cu", "Cu", "Cu", "Cu", "Cu", "Cu", "Cu", "Cu", "Cu", "Cu", "Cu", "Cu", "Cu", "Cu"], "positions_angstrom": [[-7.322, -1.971, 5.5], [-7.322, -5.54, 5.5], [-7.322, 1.598, 5.5], [-10.786, -3.613, 5.749], [-4.501, -0.045, 5.749], [-4.501, -3.613, 5.749], [-8.534, -3.506, 6.448], [-2.248, 0.063, 6.448], [-8.534, 0.063, 6.448], [-5.469, -5.418, 6.359], [-5.469, 1.719, 6.359], [-5.469, -1.849, 6.359], [-9.366, -1.778, 7.045], [-9.366, -5.347, 7.045], [-3.081, -1.778, 7.045], [-6.664, -3.693, 7.266], [-0.379, -0.125, 7.266], [-6.664, -0.125, 7.266], [-5.237, -5.47, 8.417], [-5.237, 1.667, 8.417], [-5.237, -1.901, 8.417], [-8.788, -3.569, 8.719], [-2.503, -0.0, 8.719], [-8.788, -0.0, 8.719], [-6.492, -3.569, 9.303], [-0.207, -0.0, 9.303], [-6.492, -0.0, 9.303], [-9.635, -1.784, 9.303], [-3.35, 1.784, 9.303], [-3.35, -1.784, 9.303], [-7.321, -1.783, 10.021], [-7.35, -5.37, 9.974], [-7.347, 1.766, 9.964], [-10.9, -3.659, 10.176], [-4.644, -0.134, 10.24], [-4.608, -3.648, 10.176], [-9.485, -1.863, 11.362], [-3.207, 1.704, 11.359], [-3.166, -1.908, 11.447], [-6.702, -3.615, 11.664], [-0.434, -0.033, 11.661], [-6.788, 0.039, 11.814], [-10.68, -3.588, 12.197], [-4.476, -0.019, 12.273], [-4.482, -3.616, 12.217], [-7.595, -1.82, 12.248], [-7.616, -5.37, 12.208], [-7.611, 1.85, 12.294], [-5.334, -5.43, 12.901], [-5.234, 1.806, 12.949], [-5.381, -1.821, 12.808], [-8.792, -3.641, 13.084], [-2.557, 0.009, 13.16], [-9.039, -0.294, 13.319], [-12.765, 2.676, 15.151], [-9.612, 0.872, 15.058], [-8.951, -1.569, 15.033], [-12.204, 0.224, 15.155], [-11.668, -2.281, 14.938], [-11.049, -4.911, 14.997], [-14.663, -0.556, 14.986], [-14.13, -3.134, 14.995], [-7.176, 1.567, 15.203], [-10.308, 3.34, 15.213], [-5.569, 0.707, 16.832], [-8.724, 2.472, 16.83], [-8.107, -0.041, 16.827], [-11.204, 1.727, 16.802], [-10.622, -0.771, 16.759], [-10.034, -3.222, 16.673], [-13.814, 1.039, 16.788], [-13.178, -1.467, 16.732], [-12.492, -3.886, 16.747], [-15.646, -2.1, 16.751], [-12.82, 2.657, 18.527], [-9.677, 0.872, 18.527], [-9.049, -1.626, 18.527], [-12.191, 0.159, 18.527], [-11.563, -2.339, 18.527], [-10.934, -4.837, 18.527], [-14.705, -0.555, 18.527], [-14.077, -3.053, 18.527], [-7.163, 1.586, 18.527], [-10.306, 3.371, 18.527], [-5.592, 0.694, 20.307], [-8.734, 2.478, 20.307], [-8.106, -0.02, 20.307], [-11.248, 1.765, 20.307], [-10.62, -0.733, 20.307], [-9.991, -3.231, 20.307], [-13.762, 1.051, 20.307], [-13.134, -1.447, 20.307], [-12.505, -3.945, 20.307], [-15.648, -2.161, 20.307]]}, "structure_relaxed_by_DFT": {"cell_angstrom": [[-6.285, 3.569, 0.0], [-6.285, -7.137, 0.0], [0.0, 0.0, 25.807]], "elements": ["O", "O", "O", "O", "O", "O", "Hf", "Hf", "Hf", "Hf", "Hf", "Hf", "O", "O", "O", "O", "O", "O", "O", "O", "O", "O", "O", "O", "Hf", "Hf", "Hf", "Hf", "Hf", "Hf", "O", "O", "O", "O", "O", "O", "O", "O", "O", "O", "O", "O", "Hf", "Hf", "Hf", "Hf", "Hf", "Hf", "O", "O", "O", "O", "O", "O", "Cu", "Cu", "Cu", "Cu", "Cu", "Cu", "Cu", "Cu", "Cu", "Cu", "Cu", "Cu", "Cu", "Cu", "Cu", "Cu", "Cu", "Cu", "Cu", "Cu", "Cu", "Cu", "Cu", "Cu", "Cu", "Cu", "Cu", "Cu", "Cu", "Cu", "Cu", "Cu", "Cu", "Cu", "Cu", "Cu", "Cu", "Cu", "Cu", "Cu"], "positions_angstrom": [[-7.322, -1.971, 5.5], [-7.322, -5.54, 5.5], [-7.322, 1.598, 5.5], [-10.786, -3.613, 5.749], [-4.501, -0.045, 5.749], [-4.501, -3.613, 5.749], [-8.534, -3.506, 6.448], [-2.248, 0.063, 6.448], [-8.534, 0.063, 6.448], [-5.469, -5.418, 6.359], [-5.469, 1.719, 6.359], [-5.469, -1.849, 6.359], [-9.366, -1.778, 7.045], [-9.366, -5.347, 7.045], [-3.081, -1.778, 7.045], [-6.664, -3.693, 7.266], [-0.379, -0.125, 7.266], [-6.664, -0.125, 7.266], [-5.237, -5.47, 8.417], [-5.237, 1.667, 8.417], [-5.237, -1.901, 8.417], [-8.788, -3.569, 8.719], [-2.503, 0.0, 8.719], [-8.788, 0.0, 8.719], [-6.492, -3.569, 9.303], [-0.207, 0.0, 9.303], [-6.492, 0.0, 9.303], [-9.635, -1.784, 9.303], [-3.35, 1.784, 9.303], [-3.35, -1.784, 9.303], [-7.331, -1.788, 9.949], [-7.354, -5.363, 9.909], [-7.372, 1.772, 9.819], [-10.907, -3.66, 10.173], [-4.634, -0.114, 10.207], [-4.613, -3.65, 10.159], [-9.463, -1.865, 11.335], [-3.18, 1.701, 11.343], [-3.142, -1.92, 11.421], [-6.741, -3.608, 11.621], [-0.519, -0.04, 11.615], [-6.855, 0.063, 11.718], [-10.671, -3.58, 12.195], [-4.476, 0.002, 12.24], [-4.488, -3.592, 12.2], [-7.588, -1.791, 12.253], [-7.605, -5.356, 12.24], [-7.618, 1.861, 12.38], [-5.353, -5.425, 12.799], [-5.275, 1.811, 12.848], [-5.404, -1.788, 12.69], [-8.811, -3.64, 13.061], [-2.618, -0.018, 13.168], [-9.071, -0.31, 13.292], [-12.765, 2.656, 15.054], [-9.639, 0.851, 14.995], [-8.95, -1.608, 14.953], [-12.226, 0.203, 15.076], [-11.689, -2.286, 14.868], [-11.077, -4.906, 14.93], [-14.659, -0.59, 14.931], [-14.098, -3.129, 14.932], [-7.19, 1.535, 15.126], [-10.303, 3.334, 15.112], [-5.574, 0.679, 16.731], [-8.737, 2.458, 16.736], [-8.114, -0.058, 16.737], [-11.215, 1.719, 16.708], [-10.63, -0.783, 16.656], [-10.049, -3.234, 16.576], [-13.818, 1.035, 16.699], [-13.181, -1.479, 16.657], [-12.508, -3.914, 16.666], [-15.663, -2.12, 16.661], [-12.832, 2.642, 18.41], [-9.689, 0.858, 18.41], [-9.061, -1.64, 18.41], [-12.203, 0.144, 18.41], [-11.575, -2.354, 18.41], [-10.946, -4.852, 18.41], [-14.717, -0.57, 18.41], [-14.089, -3.068, 18.41], [-7.175, 1.572, 18.41], [-10.318, 3.356, 18.41], [-5.604, 0.68, 20.19], [-8.746, 2.464, 20.19], [-8.118, -0.034, 20.19], [-11.26, 1.75, 20.19], [-10.632, -0.748, 20.19], [-10.003, -3.246, 20.19], [-13.775, 1.036, 20.19], [-13.146, -1.462, 20.19], [-12.518, -3.96, 20.19], [-15.66, -2.175, 20.19]]}, "run_times": ["search of a film's placings with PET-MAD (94 atoms): 63 s on 16 vCPUs (AMD EPYC).", "r²SCAN+rVV10 relaxation of a slab, 5 runs (40 to 94 atoms): 37 to 709 s each on 16 vCPUs (AMD EPYC, Intel Xeon).", "r²SCAN+rVV10 levels of a slab (94 atoms): 71 s on 16 vCPUs (AMD EPYC)."]}